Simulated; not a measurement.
{"formula": "AcMn3Ga4O12", "space_group": "Im-3", "property": "Bader charges", "method": {"name": "r²SCAN+U (U = 1.7 eV on Mn), with Bader's analysis of the density", "program": "our DFT code", "known_error": "In our tests on over 100 crystals, our DFT code's and VASP's mean charges of an element differed by 0.01 e in the median, and by about 0.3 e at most, in perchlorates, where our DFT code's match a calculation with all the electrons."}, "notes": ["A Bader charge is not an oxidation state: in a salt it's usually smaller, and in an alloy it also counts how the atoms share the space.", "Our own script averages the atoms' charges, and gives any maximum of the density on a bond between two like atoms of a non-metal or metalloid to those atoms.", "The values leave out spin–orbit coupling.", "The remaining notes are on the crystal's structure and ground state.", "In our tests on oxides, the gap in r²SCAN with a U missed measured ones by 0.5 eV on average, and was about as often too wide as too narrow.", "r²SCAN+U can choose the wrong magnetic order, or give one to a crystal that really has none."], "structure": {"cell": {"a": 7.456}, "sites": [["Mn", "6b", 0, 0.5, 0.5], ["Ga", "8c", 0.25, 0.25, 0.25], ["Ac", "2a", 0, 0, 0], ["O", "24g", 0, 0.1781, 0.3119]], "relaxed_in": "r²SCAN+U (U = 1.7 eV on Mn)", "starting_structure": "a calculated one from the Alexandria database"}, "values": {"mean_charges_e": {"Mn": 1.82, "Ga": 2.0, "Ac": 2.27, "O": -1.31}, "mean_basin_volumes_Å3": {"Mn": 8.9, "Ga": 6.9, "Ac": 17.6, "O": 11.3}}, "ground_state": {"method": "r²SCAN+U", "program": "our DFT code", "energy_above_hull_meV_per_atom": 23, "magnetic_order": "antiferromagnetic"}, "run_times": {"this_property": ["Our DFT code, r²SCAN+U single point with Bader charges (40 atoms, 108 k-points, spin-polarised): 43 s on 16 vCPUs (Intel Xeon)."]}}